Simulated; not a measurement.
{"material": "YH₂ on GaN(10-10)", "family": "contacts to nitride semiconductors", "design": {"semiconductor": "GaN", "face": "(10-10)", "contact": "YH2"}, "name": "YH₂ on GaN(10-10)", "semiconductor": "GaN", "semiconductor_face": "(10-10)", "contact": "YH2", "contact_structure": "relaxed from COD 9009050", "contact_space_group": "Fm-3m", "spin": "none, so any magnetic order is left out", "terminating_element": null, "segregated_element": null, "method": "Periodic cells of alternating semiconductor and contact, each with two interfaces and its own orientation of the contact, which takes the strain. The learned potential PET-MAD chose each cell's endings and arrangement. Our DFT code then relaxed all but the semiconductor's middle in r²SCAN (PAW, 480 eV). A barrier joins r²SCAN's Fermi level to the bulk's HSE06 band edges through the electrostatic potential in that middle, with spin–orbit coupling in the valence edge. It and the interface energy are means of the cell's two interfaces. The interface energy is against the bulk semiconductor and the strained contact, whose strain energy is the learned potential's, at the chemical potentials given, which are in the middle of any range that is left free, and against the pure element for any added atoms. That with no reservoir has each cell at the potentials that favour it least, of those that the two crystals allow. A relaxation has settled once its forces are under 0.12 eV/Å and the next step promises under 0.03 eV, or once they are under 0.35 eV/Å and two steps have gained under 0.03 eV.", "check_against_measurements": {"summary": "This method failed its comparison with measurements on such contacts. Against published electron barriers of 13 contacts on GaN and AlN, it was 1.16 eV off (root mean square), though studies of n-type and p-type layers differ by more than that among themselves. Within one study, the difference between two contacts was 1.00 eV off, which is worse than the 0.42 eV of predicting none. AlGaN₂, BN, most compounds and interface energies are unchecked. That comparison came before the search was made to favour stoichiometric faces, and a rerun of most of its cases was still worse than predicting none. The calculated gaps of GaN and AlN are 3.15 and 5.61 eV, against a measured 3.43 (Liu et al., MRS Proceedings) and 6.02 (Physical Review B 82, 075208, 2010). So these values are this method's, and aren't known to be a real contact's.", "properties": {}}, "notes": ["every interface is clean and at 0 K; the search lets the outer 3 to 4 Å of each crystal mix, which for a reactive metal can take up most or all of the contact, as that may be only 11 Å thick", "the search is short and can miss the lowest arrangement, and the barriers have no image lowering or band bending", "the k-mesh is shifted to leave out the zone's centre, so states at a band's very edge aren't sampled; a negative barrier means that the Fermi level lies in the band, and its size is rough", "VASP supplied the band edges' small steps from the k-mesh to the true extrema, and the spin–orbit shift", "in choosing the cells, any more or less N than a stoichiometric face has was priced at whichever end of the semiconductor's range of chemical potentials favours it least"], "caution": "Some of these results are doubtful; see the notes after them.", "electron_barrier_eV": 0.37, "hole_barrier_eV": 2.78, "hse06_band_gap_eV": 3.15, "interface_energy_J_per_m2": 0.63, "interface_energy_with_no_reservoir_J_per_m2": 1.51, "values_are": "means over the cells", "cells_without_a_result": 0, "barrier_standard_error_eV": 0.27, "barrier_standard_error_is": "from the 0.27 eV by which such a contact's cells usually scatter", "chemical_potentials_against_the_elements_eV": {"Ga": -0.65, "N": -0.65, "Y": -1.22, "H": -0.61}, "cells": [{"contact_face": "(111)", "contact_strains_percent": [0.1, -5.9], "area_angstrom2": 33.1, "formula": "H24Ga32N32Y15", "electron_barrier_eV": 0.37, "hole_barrier_eV": 2.78, "interface_energy_J_per_m2": 0.63, "k_mesh": [6, 6, 1], "largest_force_eV_per_angstrom": 0.094, "relaxation_settled": true, "thickest_mixed_layer_angstrom": 2.3, "contact_atoms": 39, "contact_atoms_over_3.6_angstrom_from_the_semiconductors": 14, "structure_from_the_learned_potential": {"lattice_angstrom": [[3.188, 5.194, 0.0], [-3.188, 5.194, 0.0], [-1.351, 2.548, 36.178]], "species": ["H", "Y", "Y", "Y", "H", "H", "H", "H", "Ga", "H", "Y", "Y", "Y", "N", "N", "Ga", "N", "Ga", "Ga", "N", "Ga", "N", "N", "Ga", "N", "Ga", "N", "Ga", "Ga", "N", "Ga", "N", "Ga", "N", "Ga", "N", "Ga", "N", "Ga", "N", "Ga", "N", "Ga", "N", "Ga", "N", "Ga", "N", "Ga", "N", "Ga", "N", "Ga", "N", "Ga", "N", "Ga", "N", "Ga", "N", "Ga", "N", "Ga", "N", "Ga", "N", "N", "Ga", "N", "Ga", "Ga", "N", "Ga", "N", "N", "Y", "Y", "Y", "H", "Ga", "H", "H", "H", "H", "Y", "Y", "Y", "H", "H", "H", "H", "H", "H", "Y", "Y", "Y", "H", "H", "H", "H", "H", "H", "H"], "cartesian_positions_angstrom": [[1.498, -1.582, -19.447], [1.152, 1.985, -15.168], [-2.037, 3.778, -15.118], [1.244, 5.489, -14.496], [-0.054, 3.727, -14.402], [-0.071, 7.233, -14.398], [1.56, 3.401, -13.44], [1.527, 7.563, -13.406], [-2.478, 5.502, -12.716], [0.582, 5.514, -12.415], [-0.257, 3.338, -12.168], [-0.296, 7.6, -12.148], [1.729, 5.436, -10.45], [1.564, 3.176, -10.375], [-1.614, 2.995, -10.268], [-1.655, 5.166, -10.216], [-0.11, 5.837, -9.239], [0.077, 2.583, -9.192], [-0.061, 7.784, -9.176], [0.142, 0.65, -9.08], [-0.02, 5.199, -7.373], [0.002, 3.246, -7.396], [-0.012, 8.427, -7.379], [0.021, 10.382, -7.298], [1.584, 5.829, -6.455], [1.596, 7.782, -6.45], [-1.581, 5.83, -6.404], [-1.602, 7.784, -6.426], [1.59, 5.2, -4.593], [1.592, 3.244, -4.61], [-1.589, 5.188, -4.574], [-1.594, 3.231, -4.62], [0.0, 2.599, -3.682], [0.0, 0.642, -3.682], [0.0, 7.792, -3.682], [0.0, 5.836, -3.682], [0.0, 0.002, -1.841], [0.0, 8.433, -1.841], [0.0, 5.196, -1.841], [0.0, 3.239, -1.841], [1.594, 2.599, -0.92], [-1.594, 5.836, -0.92], [-1.594, 2.599, -0.92], [1.594, 5.836, -0.92], [-1.594, 5.196, 0.92], [-1.594, 3.239, 0.92], [1.594, 5.196, 0.92], [1.594, 3.239, 0.92], [0.0, 7.792, 1.841], [0.0, 5.836, 1.841], [0.0, 2.599, 1.841], [0.0, 0.642, 1.841], [0.0, 5.196, 3.682], [0.0, 3.239, 3.682], [0.0, 0.002, 3.682], [0.0, 8.433, 3.682], [-1.59, 2.606, 4.593], [1.595, 5.843, 4.61], [1.59, 2.593, 4.574], [-1.594, 5.83, 4.62], [1.603, 5.194, 6.426], [1.582, 3.24, 6.402], [-1.596, 5.19, 6.451], [-1.585, 3.238, 6.456], [-0.021, 7.794, 7.299], [0.012, 5.839, 7.381], [-0.002, 0.658, 7.395], [0.021, 2.611, 7.37], [-0.148, 8.454, 9.08], [0.061, 5.197, 9.178], [3.112, 5.192, 9.191], [0.11, 3.251, 9.232], [-1.536, 7.782, 10.218], [-1.573, 5.6, 10.269], [1.626, 5.784, 10.378], [1.46, 8.045, 10.444], [0.306, 5.013, 12.156], [0.269, 0.761, 12.16], [-0.577, 2.936, 12.386], [-0.722, 8.105, 12.734], [-1.522, 4.983, 13.412], [1.63, 6.024, 13.435], [0.076, 4.619, 14.435], [0.075, 1.211, 14.353], [-1.309, 2.907, 14.426], [2.055, 4.687, 15.191], [-1.187, 6.332, 15.184], [0.968, 6.492, 15.791], [-2.152, 4.423, 15.727], [1.015, 2.939, 15.874], [2.0, 4.544, 17.418], [-1.109, 2.918, 17.186], [-0.985, 6.315, 17.396], [1.041, 6.421, 18.12], [-2.21, 4.555, 18.068], [0.921, 2.797, 18.098], [-0.175, 8.06, 18.849], [-0.084, 0.989, 18.931], [-0.061, 4.669, 18.801], [2.213, 7.999, 19.568], [0.801, 6.371, 20.408], [-2.378, 4.509, 20.409], [1.122, 2.838, 20.381]]}, "structure_relaxed_in_r2scan": {"lattice_angstrom": [[3.188, 5.194, 0.0], [-3.188, 5.194, 0.0], [-1.159, 2.559, 36.154]], "species": ["H", "Y", "Y", "Y", "H", "H", "H", "H", "Ga", "H", "Y", "Y", "Y", "N", "N", "Ga", "N", "Ga", "Ga", "N", "Ga", "N", "N", "Ga", "N", "Ga", "N", "Ga", "Ga", "N", "Ga", "N", "Ga", "N", "Ga", "N", "Ga", "N", "Ga", "N", "Ga", "N", "Ga", "N", "Ga", "N", "Ga", "N", "Ga", "N", "Ga", "N", "Ga", "N", "Ga", "N", "Ga", "N", "Ga", "N", "Ga", "N", "Ga", "N", "Ga", "N", "N", "Ga", "N", "Ga", "Ga", "N", "Ga", "N", "N", "Y", "Y", "Y", "H", "Ga", "H", "H", "H", "H", "Y", "Y", "Y", "H", "H", "H", "H", "H", "H", "Y", "Y", "Y", "H", "H", "H", "H", "H", "H", "H"], "cartesian_positions_angstrom": [[1.311, -1.56, -19.526], [1.023, 2.03, -15.136], [-2.165, 3.783, -15.131], [1.078, 5.514, -14.804], [-0.17, 3.762, -14.396], [-0.178, 7.245, -14.391], [1.513, 3.386, -13.423], [1.476, 7.629, -13.396], [-2.475, 5.52, -12.685], [0.626, 5.514, -12.487], [-0.305, 3.428, -12.199], [-0.341, 7.559, -12.18], [1.747, 5.467, -10.483], [1.592, 3.206, -10.329], [-1.582, 2.989, -10.248], [-1.624, 5.185, -10.22], [-0.077, 5.852, -9.209], [0.097, 2.587, -9.209], [-0.039, 7.805, -9.192], [0.157, 0.647, -9.076], [-0.006, 5.207, -7.388], [0.014, 3.248, -7.382], [0.002, 8.43, -7.361], [0.03, 10.384, -7.311], [1.596, 5.834, -6.444], [1.609, 7.785, -6.458], [-1.571, 5.835, -6.398], [-1.592, 7.786, -6.434], [1.591, 5.2, -4.604], [1.594, 3.244, -4.6], [-1.588, 5.189, -4.586], [-1.593, 3.232, -4.609], [0.0, 2.599, -3.682], [0.0, 0.642, -3.682], [0.0, 7.792, -3.682], [0.0, 5.836, -3.682], [0.0, 0.002, -1.841], [0.0, 8.433, -1.841], [0.0, 5.196, -1.841], [0.0, 3.239, -1.841], [1.594, 2.599, -0.92], [-1.594, 5.836, -0.92], [-1.594, 2.599, -0.92], [1.594, 5.836, -0.92], [-1.594, 5.196, 0.92], [-1.594, 3.239, 0.92], [1.594, 5.196, 0.92], [1.594, 3.239, 0.92], [0.0, 7.792, 1.841], [0.0, 5.836, 1.841], [0.0, 2.599, 1.841], [0.0, 0.642, 1.841], [0.0, 5.196, 3.682], [0.0, 3.239, 3.682], [0.0, 0.002, 3.682], [0.0, 8.433, 3.682], [-1.59, 2.603, 4.604], [1.595, 5.841, 4.598], [1.589, 2.591, 4.584], [-1.595, 5.828, 4.608], [1.598, 5.188, 6.431], [1.578, 3.237, 6.396], [-1.602, 5.186, 6.455], [-1.59, 3.236, 6.446], [-0.025, 7.786, 7.311], [0.005, 5.831, 7.359], [-0.008, 0.65, 7.378], [0.016, 2.609, 7.386], [-0.15, 8.436, 9.078], [0.053, 5.202, 9.186], [3.105, 5.182, 9.201], [0.095, 3.251, 9.207], [-1.551, 7.778, 10.235], [-1.591, 5.583, 10.241], [1.609, 5.799, 10.325], [1.458, 8.06, 10.469], [0.335, 4.983, 12.173], [0.3, 0.789, 12.183], [-0.576, 2.909, 12.421], [-0.678, 8.119, 12.746], [-1.471, 5.007, 13.366], [1.664, 6.015, 13.399], [0.136, 4.662, 14.38], [0.134, 1.146, 14.329], [-1.164, 2.916, 14.575], [2.09, 4.671, 15.182], [-1.138, 6.342, 15.181], [1.01, 6.462, 15.79], [-2.093, 4.454, 15.748], [0.928, 2.946, 15.803], [2.028, 4.582, 17.365], [-1.122, 2.896, 17.365], [-1.025, 6.334, 17.36], [0.956, 6.371, 18.093], [-2.239, 4.614, 18.039], [0.988, 2.859, 18.038], [-0.13, 8.084, 18.955], [-0.134, 1.142, 18.884], [-0.13, 4.595, 18.817], [1.922, 8.06, 20.352], [0.867, 6.305, 20.329], [-2.312, 4.631, 20.317], [1.082, 2.875, 20.305]]}}], "notes_on_the_results": {"notes": ["in its cell the two crystals have mixed, so the interface isn't abrupt: the barrier there is that of the mixed layer found, and not of the contact's own crystal and face, and the interface energy includes the heat of that reaction, as far as this thin cell and short search let it go", "the search could add or remove atoms at the chemical potentials given, as if from a reservoir, and the interface energy includes what that gained; had the two crystals been their only source, with pure elements left over, the same cells would give 1.51 J/m², or less if those elements reacted in turn"]}, "run_times": ["structure search with the learned potential PET-MAD, 2 runs (103 to 195 atoms): 406 to 1,051 s each on 16 vCPUs (AMD EPYC, Intel Xeon).", "r²SCAN relaxation in our DFT code (103 atoms): 462 s on 16 vCPUs (Intel Xeon).", "r²SCAN single point in our DFT code (103 atoms): 559 s on 16 vCPUs (Intel Xeon)."]}